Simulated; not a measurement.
{"material": "RhGa on Ge(111)", "family": "metallic compounds on silicon and germanium", "design": {"semiconductor": "Ge", "face": "(111)", "contact": "RhGa"}, "name": "RhGa on Ge(111)", "semiconductor": "Ge", "semiconductor_face": "(111)", "contact": "RhGa", "contact_structure": "relaxed from COD 1540930", "contact_space_group": "Pm-3m", "spin": "none, so any magnetic order is left out", "terminating_element": null, "segregated_element": null, "method": "Periodic cells of alternating semiconductor and contact, each with two interfaces and its own orientation of the contact, which takes the strain. The learned potential PET-MAD chose each cell's endings and arrangement. Our DFT code then relaxed all but the semiconductor's middle in r²SCAN (PAW, 480 eV). A barrier joins r²SCAN's Fermi level to the bulk's HSE06 band edges through the electrostatic potential in that middle, with spin–orbit coupling in the valence edge. It and the interface energy are means of the cell's two interfaces. The interface energy is against the bulk semiconductor and the strained contact, whose strain energy is the learned potential's, at the chemical potentials given, which are in the middle of any range that is left free, and against the pure element for any added atoms. That with no reservoir has each cell at the potentials that favour it least, of those that the two crystals allow. A relaxation has settled once its forces are under 0.12 eV/Å and the next step promises under 0.03 eV, or once they are under 0.35 eV/Å and two steps have gained under 0.03 eV.", "check_against_measurements": {"summary": "This method failed its comparison with measurements on such contacts. Against published barriers of 12 compound contacts on Si and Ge, half of them sputtered nitrides and most with one reading, it was 0.30 eV off (root mean square). The difference between two contacts was 0.36 eV off, which is worse than the 0.26 eV of predicting none, and had the right sign in only 7 of 18 pairs that differ by 0.2 eV or more. Three of the nitrides, including the worst miss, had an amorphous layer at the interface, which the calculation lacks, but it fails without them too. SiGe and interface energies are unchecked. So these values are this method's, and aren't known to be a real contact's.", "properties": {}}, "known_limit": "In the comparison with measurements, six of the seven contacts on Ge whose electron barriers were calculated under 0.35 eV measure 0.49 to 0.60 eV. So a low calculated electron barrier on Ge, or a high one for holes, is probably not a real contact's.", "notes": ["every interface is clean and at 0 K; the search lets the outer 3 to 4 Å of each crystal mix, which for a reactive metal can take up most or all of the contact, as that may be only 11 Å thick", "the search is short and can miss the lowest arrangement, and the barriers have no image lowering or band bending", "the k-mesh is shifted to leave out the zone's centre, so states at a band's very edge aren't sampled; a negative barrier means that the Fermi level lies in the band, and its size is rough", "VASP supplied the band edges' small steps from the k-mesh to the true extrema, and the spin–orbit shift"], "caution": "Some of these results are doubtful; see the notes after them.", "electron_barrier_eV": 0.71, "hole_barrier_eV": -0.06, "hse06_band_gap_eV": 0.65, "interface_energy_J_per_m2": 0.69, "interface_energy_with_no_reservoir_J_per_m2": 1.08, "values_are": "means over the cells", "cells_without_a_result": 0, "barrier_standard_error_eV": 0.07, "barrier_standard_error_is": "from the 0.14 eV by which such a contact's cells usually scatter", "chemical_potentials_against_the_elements_eV": {"Ge": 0.0, "Rh": -0.73, "Ga": -0.73}, "cells": [{"contact_face": "(100)", "contact_strains_percent": [-1.8, -5.5], "area_angstrom2": 83.7, "formula": "Ga40Ge88Rh50", "electron_barrier_eV": 0.66, "hole_barrier_eV": -0.0, "interface_energy_J_per_m2": 0.56, "k_mesh": [4, 4, 1], "largest_force_eV_per_angstrom": 0.041, "relaxation_settled": true, "thickest_mixed_layer_angstrom": 0.0, "contact_atoms": 90, "contact_atoms_over_3.6_angstrom_from_the_semiconductors": 54, "structure_from_the_learned_potential": {"lattice_angstrom": [[-8.027, 0.0, 0.0], [2.007, -10.427, 0.0], [-0.004, 3.275, 38.071]], "species": ["Rh", "Rh", "Rh", "Rh", "Rh", "Rh", "Rh", "Rh", "Rh", "Rh", "Ga", "Ga", "Ga", "Ga", "Ga", "Ga", "Ga", "Ga", "Ga", "Ga", "Rh", "Rh", "Rh", "Rh", "Rh", "Rh", "Rh", "Rh", "Rh", "Rh", "Ge", "Ge", "Ge", "Ge", "Ge", "Ge", "Ge", "Ge", "Ge", "Ge", "Ge", "Ge", "Ge", "Ge", "Ge", "Ge", "Ge", "Ge", "Ge", "Ge", "Ge", "Ge", "Ge", "Ge", "Ge", "Ge", "Ge", "Ge", "Ge", "Ge", "Ge", "Ge", "Ge", "Ge", "Ge", "Ge", "Ge", "Ge", "Ge", "Ge", "Ge", "Ge", "Ge", "Ge", "Ge", "Ge", "Ge", "Ge", "Ge", "Ge", "Ge", "Ge", "Ge", "Ge", "Ge", "Ge", "Ge", "Ge", "Ge", "Ge", "Ge", "Ge", "Ge", "Ge", "Ge", "Ge", "Ge", "Ge", "Ge", "Ge", "Ge", "Ge", "Ge", "Ge", "Ge", "Ge", "Ge", "Ge", "Ge", "Ge", "Ge", "Ge", "Ge", "Ge", "Ge", "Ge", "Ge", "Ge", "Rh", "Rh", "Rh", "Rh", "Rh", "Rh", "Rh", "Rh", "Rh", "Rh", "Ga", "Ga", "Ga", "Ga", "Ga", "Ga", "Ga", "Ga", "Ga", "Ga", "Rh", "Rh", "Rh", "Rh", "Rh", "Rh", "Rh", "Rh", "Rh", "Rh", "Ga", "Ga", "Ga", "Ga", "Ga", "Ga", "Ga", "Ga", "Ga", "Ga", "Rh", "Rh", "Rh", "Rh", "Rh", "Rh", "Rh", "Rh", "Rh", "Rh", "Ga", "Ga", "Ga", "Ga", "Ga", "Ga", "Ga", "Ga", "Ga", "Ga"], "cartesian_positions_angstrom": [[0.004, -0.232, -15.945], [-4.01, -0.233, -15.953], [-6.013, -2.354, -15.863], [-2.006, -2.348, -15.865], [-4.006, -8.549, -15.849], [-0.006, -4.43, -15.786], [0.001, -8.543, -15.839], [-3.998, -4.426, -15.812], [-2.01, -6.479, -15.832], [-6.008, -6.475, -15.799], [-5.992, -0.217, -14.388], [-2.027, -0.23, -14.39], [-4.004, -2.396, -14.265], [-0.003, -2.383, -14.247], [-5.986, -4.417, -14.201], [-2.009, -8.486, -14.234], [-2.034, -4.45, -14.17], [-0.032, -6.491, -14.199], [-6.008, -8.507, -14.206], [-3.968, -6.467, -14.176], [0.001, -0.231, -12.972], [-4.007, -0.232, -12.912], [-6.003, -2.282, -12.703], [-2.022, -2.306, -12.68], [0.004, -4.457, -12.535], [-3.972, -8.597, -12.569], [-0.033, -8.606, -12.588], [-6.005, -6.475, -12.592], [-4.028, -4.418, -12.256], [-2.012, -6.464, -12.264], [-4.01, -1.96, -11.102], [-6.519, -0.239, -11.103], [-1.511, -0.249, -11.107], [-6.15, -4.049, -11.028], [-1.888, -4.139, -11.025], [-2.002, -8.996, -11.061], [-4.148, -6.672, -11.008], [0.141, -6.699, -11.04], [0.002, -0.061, -8.823], [-4.003, -2.268, -7.918], [-1.997, -10.284, -8.787], [-6.026, -3.531, -8.618], [-1.992, -3.552, -8.629], [-4.037, -6.953, -8.573], [0.026, -6.933, -8.588], [-0.002, -2.334, -7.826], [-4.049, -9.293, -7.798], [0.046, -9.277, -7.803], [-2.009, -5.828, -7.755], [-6.015, -5.796, -7.73], [0.0, -2.317, -5.325], [0.0, -9.268, -5.325], [-4.013, -2.317, -5.325], [-4.013, -9.268, -5.325], [-6.02, -5.793, -5.325], [-2.007, -5.793, -5.325], [-6.02, -1.158, -4.506], [-6.02, -8.11, -4.506], [-2.007, -1.158, -4.506], [-2.007, -8.11, -4.506], [-4.013, -4.634, -4.506], [0.0, -4.634, -4.506], [-6.02, -1.158, -2.048], [-6.02, -8.11, -2.048], [-2.007, -1.158, -2.048], [-2.007, -8.11, -2.048], [-4.013, -4.634, -2.048], [0.0, -4.634, -2.048], [-4.013, 0.0, -1.229], [-4.013, -6.951, -1.229], [0.0, 0.0, -1.229], [0.0, -6.951, -1.229], [-2.007, -3.476, -1.229], [-6.02, -3.476, -1.229], [-4.013, 0.0, 1.229], [-4.013, -6.951, 1.229], [0.0, 0.0, 1.229], [0.0, -6.951, 1.229], [-2.007, -3.476, 1.229], [-6.02, -3.476, 1.229], [0.0, -9.268, 2.048], [-2.007, -5.793, 2.048], [-4.013, -9.268, 2.048], [-6.02, -5.793, 2.048], [0.0, -2.317, 2.048], [-4.013, -2.317, 2.048], [0.0, -9.268, 4.506], [-2.007, -5.793, 4.506], [-4.013, -9.268, 4.506], [-6.02, -5.793, 4.506], [0.0, -2.317, 4.506], [-4.013, -2.317, 4.506], [-6.02, -8.11, 5.325], [0.0, -4.634, 5.325], [-2.007, -8.11, 5.325], [-4.013, -4.634, 5.325], [-6.02, -1.158, 5.325], [-2.007, -1.158, 5.325], [-2.013, -8.106, 7.731], [-6.019, -8.073, 7.757], [-3.981, -4.608, 7.798], [-0.044, -4.626, 7.802], [-2.003, -1.141, 7.824], [-0.028, -6.969, 8.592], [-3.99, -6.948, 8.575], [1.995, -10.351, 8.628], [-2.001, -10.374, 8.614], [-6.032, -3.614, 8.787], [-6.03, -1.204, 7.912], [-2.008, -3.415, 8.819], [-3.87, -7.219, 11.011], [-0.144, -7.197, 11.045], [1.893, -9.755, 11.022], [-6.023, -4.904, 11.066], [-1.876, -9.855, 11.022], [-3.514, -3.221, 11.106], [-0.488, -3.21, 11.11], [-6.023, -1.501, 11.105], [-6.012, -7.42, 12.263], [-3.995, -9.466, 12.254], [-2.021, -7.409, 12.608], [-4.051, -5.289, 12.572], [0.038, -5.281, 12.592], [-0.004, -9.426, 12.522], [0.021, -1.151, 12.688], [-4.027, -1.179, 12.709], [-6.022, -3.227, 12.913], [-2.003, -3.226, 12.972], [-4.057, -7.417, 14.184], [-5.99, -9.432, 14.17], [-2.013, -5.375, 14.213], [0.038, -7.394, 14.203], [-2.034, -9.468, 14.205], [-6.014, -5.398, 14.239], [-1.998, -1.072, 14.249], [-6.026, -1.063, 14.27], [0.024, -3.231, 14.391], [-4.037, -3.244, 14.391], [-2.016, -7.411, 15.804], [-6.013, -7.407, 15.837], [-4.026, -9.461, 15.815], [0.01, -9.456, 15.79], [0.003, -5.343, 15.843], [-4.018, -5.338, 15.854], [-4.017, -1.105, 15.864], [0.002, -1.112, 15.866], [-6.02, -3.226, 15.955], [-2.007, -3.228, 15.947], [-4.01, -7.403, 17.444], [-4.011, -3.224, 17.472], [-6.021, -5.327, 17.454], [-0.004, -7.405, 17.432], [-2.004, -9.463, 17.429], [-6.022, -1.112, 17.452], [-0.002, -3.222, 17.472], [-2.005, -5.331, 17.434], [-6.023, -9.469, 17.444], [-2.004, -1.11, 17.434], [-6.023, -7.395, 19.039], [-6.023, -3.218, 19.048], [-0.0, -5.306, 19.037], [-2.005, -7.394, 19.024], [-4.014, -9.482, 19.051], [0.0, -1.13, 19.038], [-2.005, -3.217, 19.034], [-4.013, -5.306, 19.037], [-0.0, -9.483, 19.035], [-4.014, -1.13, 19.019], [-4.014, -7.387, 20.601], [-4.016, -3.207, 20.63], [-6.021, -5.278, 20.64], [0.002, -7.388, 20.602], [-2.004, -9.499, 20.619], [-6.022, -1.148, 20.644], [0.005, -3.205, 20.644], [-2.005, -5.282, 20.621], [-6.021, -9.5, 20.639], [-2.003, -1.142, 20.629]]}, "structure_relaxed_in_r2scan": {"lattice_angstrom": [[-8.027, 0.0, 0.0], [2.007, -10.427, 0.0], [-0.005, 3.272, 38.063]], "species": ["Rh", "Rh", "Rh", "Rh", "Rh", "Rh", "Rh", "Rh", "Rh", "Rh", "Ga", "Ga", "Ga", "Ga", "Ga", "Ga", "Ga", "Ga", "Ga", "Ga", "Rh", "Rh", "Rh", "Rh", "Rh", "Rh", "Rh", "Rh", "Rh", "Rh", "Ge", "Ge", "Ge", "Ge", "Ge", "Ge", "Ge", "Ge", "Ge", "Ge", "Ge", "Ge", "Ge", "Ge", "Ge", "Ge", "Ge", "Ge", "Ge", "Ge", "Ge", "Ge", "Ge", "Ge", "Ge", "Ge", "Ge", "Ge", "Ge", "Ge", "Ge", "Ge", "Ge", "Ge", "Ge", "Ge", "Ge", "Ge", "Ge", "Ge", "Ge", "Ge", "Ge", "Ge", "Ge", "Ge", "Ge", "Ge", "Ge", "Ge", "Ge", "Ge", "Ge", "Ge", "Ge", "Ge", "Ge", "Ge", "Ge", "Ge", "Ge", "Ge", "Ge", "Ge", "Ge", "Ge", "Ge", "Ge", "Ge", "Ge", "Ge", "Ge", "Ge", "Ge", "Ge", "Ge", "Ge", "Ge", "Ge", "Ge", "Ge", "Ge", "Ge", "Ge", "Ge", "Ge", "Ge", "Ge", "Rh", "Rh", "Rh", "Rh", "Rh", "Rh", "Rh", "Rh", "Rh", "Rh", "Ga", "Ga", "Ga", "Ga", "Ga", "Ga", "Ga", "Ga", "Ga", "Ga", "Rh", "Rh", "Rh", "Rh", "Rh", "Rh", "Rh", "Rh", "Rh", "Rh", "Ga", "Ga", "Ga", "Ga", "Ga", "Ga", "Ga", "Ga", "Ga", "Ga", "Rh", "Rh", "Rh", "Rh", "Rh", "Rh", "Rh", "Rh", "Rh", "Rh", "Ga", "Ga", "Ga", "Ga", "Ga", "Ga", "Ga", "Ga", "Ga", "Ga"], "cartesian_positions_angstrom": [[0.004, -0.229, -15.945], [-4.008, -0.235, -15.984], [-6.013, -2.351, -15.858], [-2.006, -2.346, -15.859], [-4.002, -8.547, -15.819], [-0.005, -4.428, -15.772], [-0.0, -8.545, -15.82], [-3.999, -4.43, -15.831], [-2.007, -6.478, -15.85], [-6.01, -6.484, -15.796], [-5.98, -0.22, -14.399], [-2.039, -0.232, -14.398], [-4.001, -2.417, -14.251], [-0.005, -2.401, -14.24], [-5.979, -4.424, -14.21], [-2.007, -8.474, -14.214], [-2.043, -4.462, -14.173], [-0.042, -6.492, -14.194], [-6.012, -8.502, -14.19], [-3.955, -6.467, -14.179], [0.001, -0.242, -13.002], [-4.008, -0.244, -12.913], [-6.005, -2.289, -12.711], [-2.02, -2.314, -12.681], [0.005, -4.471, -12.533], [-3.966, -8.599, -12.572], [-0.044, -8.605, -12.578], [-5.998, -6.465, -12.607], [-4.024, -4.422, -12.284], [-2.016, -6.468, -12.24], [-4.004, -1.976, -11.079], [-6.506, -0.25, -11.132], [-1.515, -0.263, -11.134], [-6.141, -4.043, -11.04], [-1.892, -4.14, -11.033], [-2.006, -9.0, -11.044], [-4.153, -6.683, -11.012], [0.147, -6.695, -11.043], [-0.006, -0.059, -8.808], [-4.002, -2.261, -7.89], [-2.005, -10.284, -8.74], [-6.021, -3.52, -8.614], [-2.0, -3.548, -8.627], [-4.045, -6.963, -8.566], [0.031, -6.933, -8.58], [-0.008, -2.335, -7.828], [-4.069, -9.3, -7.791], [0.052, -9.279, -7.796], [-2.015, -5.831, -7.76], [-6.012, -5.789, -7.73], [0.0, -2.317, -5.325], [0.0, -9.268, -5.325], [-4.013, -2.317, -5.325], [-4.013, -9.268, -5.325], [-6.02, -5.793, -5.325], [-2.007, -5.793, -5.325], [-6.02, -1.158, -4.506], [-6.02, -8.11, -4.506], [-2.007, -1.158, -4.506], [-2.007, -8.11, -4.506], [-4.013, -4.634, -4.506], [0.0, -4.634, -4.506], [-6.02, -1.158, -2.048], [-6.02, -8.11, -2.048], [-2.007, -1.158, -2.048], [-2.007, -8.11, -2.048], [-4.013, -4.634, -2.048], [0.0, -4.634, -2.048], [-4.013, 0.0, -1.229], [-4.013, -6.951, -1.229], [0.0, 0.0, -1.229], [0.0, -6.951, -1.229], [-2.007, -3.476, -1.229], [-6.02, -3.476, -1.229], [-4.013, 0.0, 1.229], [-4.013, -6.951, 1.229], [0.0, 0.0, 1.229], [0.0, -6.951, 1.229], [-2.007, -3.476, 1.229], [-6.02, -3.476, 1.229], [0.0, -9.268, 2.048], [-2.007, -5.793, 2.048], [-4.013, -9.268, 2.048], [-6.02, -5.793, 2.048], [0.0, -2.317, 2.048], [-4.013, -2.317, 2.048], [0.0, -9.268, 4.506], [-2.007, -5.793, 4.506], [-4.013, -9.268, 4.506], [-6.02, -5.793, 4.506], [0.0, -2.317, 4.506], [-4.013, -2.317, 4.506], [-6.02, -8.11, 5.325], [0.0, -4.634, 5.325], [-2.007, -8.11, 5.325], [-4.013, -4.634, 5.325], [-6.02, -1.158, 5.325], [-2.007, -1.158, 5.325], [-2.014, -8.11, 7.73], [-6.011, -8.068, 7.762], [-3.958, -4.6, 7.791], [-0.055, -4.622, 7.797], [-1.998, -1.138, 7.828], [-0.032, -6.966, 8.583], [-3.98, -6.936, 8.568], [2.001, -10.351, 8.628], [-2.005, -10.381, 8.612], [-6.023, -3.619, 8.739], [-6.032, -1.212, 7.892], [-2.002, -3.412, 8.81], [-3.865, -7.207, 11.015], [-0.15, -7.196, 11.046], [1.896, -9.748, 11.034], [-6.018, -4.892, 11.048], [-1.883, -9.857, 11.036], [-3.524, -3.211, 11.134], [-0.485, -3.196, 11.137], [-6.027, -1.482, 11.079], [-6.007, -7.416, 12.234], [-3.997, -9.464, 12.284], [-2.026, -7.415, 12.621], [-4.058, -5.287, 12.574], [0.046, -5.283, 12.581], [-0.005, -9.413, 12.527], [0.016, -1.144, 12.687], [-4.025, -1.172, 12.717], [-6.024, -3.214, 12.913], [-2.004, -3.216, 13.003], [-4.072, -7.417, 14.183], [-5.982, -9.421, 14.172], [-2.011, -5.38, 14.195], [0.047, -7.394, 14.196], [-2.045, -9.461, 14.211], [-6.017, -5.411, 14.216], [-1.998, -1.056, 14.243], [-6.03, -1.042, 14.254], [0.035, -3.227, 14.4], [-4.051, -3.24, 14.4], [-2.014, -7.4, 15.802], [-6.017, -7.405, 15.856], [-4.026, -9.455, 15.832], [0.008, -9.455, 15.773], [0.004, -5.339, 15.824], [-4.022, -5.337, 15.823], [-4.017, -1.107, 15.86], [0.001, -1.112, 15.863], [-6.022, -3.222, 15.985], [-2.008, -3.229, 15.947], [-4.017, -7.396, 17.433], [-4.012, -3.229, 17.477], [-6.02, -5.33, 17.446], [0.0, -7.397, 17.422], [-2.007, -9.467, 17.42], [-6.027, -1.108, 17.45], [-0.004, -3.22, 17.481], [-2.01, -5.325, 17.424], [-6.022, -9.47, 17.439], [-2.002, -1.114, 17.433], [-6.023, -7.395, 19.041], [-6.022, -3.22, 19.077], [-0.001, -5.305, 19.033], [-2.006, -7.391, 18.987], [-4.012, -9.478, 19.054], [0.002, -1.128, 19.059], [-2.005, -3.216, 19.026], [-4.014, -5.305, 19.034], [-0.004, -9.483, 19.009], [-4.016, -1.134, 19.011], [-4.016, -7.383, 20.589], [-4.012, -3.216, 20.633], [-6.019, -5.285, 20.642], [0.002, -7.391, 20.585], [-2.001, -9.504, 20.615], [-6.021, -1.145, 20.645], [-0.002, -3.215, 20.645], [-2.008, -5.28, 20.621], [-6.027, -9.497, 20.634], [-2.007, -1.141, 20.627]]}}, {"contact_face": "(210)", "contact_strains_percent": [3.5, 0.2], "area_angstrom2": 83.7, "formula": "Ga34Ge89Rh36", "electron_barrier_eV": 0.78, "hole_barrier_eV": -0.13, "interface_energy_J_per_m2": 0.71, "rough_electron_barriers_at_the_semiconductors_upper_and_lower_faces_from_the_field_in_its_middle_eV": [0.84, 0.72], "k_mesh": [4, 2, 1], "largest_force_eV_per_angstrom": 0.037, "relaxation_settled": true, "thickest_mixed_layer_angstrom": 0.6, "contact_atoms": 70, "contact_atoms_over_3.6_angstrom_from_the_semiconductors": 40, "structure_from_the_learned_potential": {"lattice_angstrom": [[0.0, 6.951, 0.0], [-12.04, 0.0, 0.0], [5.438, -3.28, 36.425]], "species": ["Rh", "Rh", "Rh", "Rh", "Ga", "Ga", "Ga", "Ga", "Rh", "Rh", "Rh", "Rh", "Ga", "Ga", "Ga", "Ga", "Rh", "Rh", "Rh", "Rh", "Ga", "Ga", "Ge", "Ga", "Ge", "Ge", "Ge", "Ge", "Ge", "Ge", "Ge", "Ge", "Ge", "Ge", "Ge", "Ge", "Ge", "Ge", "Ge", "Ge", "Ge", "Ge", "Ge", "Ge", "Ge", "Ge", "Ge", "Ge", "Ge", "Ge", "Ge", "Ge", "Ge", "Ge", "Ge", "Ge", "Ge", "Ge", "Ge", "Ge", "Ge", "Ge", "Ge", "Ge", "Ge", "Ge", "Ge", "Ge", "Ge", "Ge", "Ge", "Ge", "Ge", "Ge", "Ge", "Ge", "Ge", "Ge", "Ge", "Ge", "Ge", "Ge", "Ge", "Ge", "Ge", "Ge", "Ge", "Ge", "Ge", "Ge", "Ge", "Ge", "Ge", "Ge", "Ge", "Ge", "Ge", "Ge", "Ge", "Ge", "Ge", "Ge", "Ge", "Ge", "Ge", "Ge", "Ge", "Ge", "Ge", "Ge", "Ge", "Rh", "Rh", "Rh", "Rh", "Ga", "Ga", "Ga", "Ge", "Rh", "Rh", "Rh", "Rh", "Ga", "Ga", "Ga", "Ga", "Rh", "Rh", "Rh", "Rh", "Ga", "Ga", "Ga", "Ga", "Rh", "Rh", "Rh", "Rh", "Ga", "Ga", "Ga", "Ga", "Rh", "Rh", "Rh", "Rh", "Ga", "Ga", "Ga", "Ga", "Rh", "Rh", "Rh", "Rh", "Ga", "Ga", "Ga", "Ga"], "cartesian_positions_angstrom": [[-7.946, 6.586, -17.339], [-4.926, 6.563, -17.307], [-10.971, 6.559, -17.272], [-1.941, 6.564, -17.26], [-6.441, 4.482, -16.619], [-9.45, 4.473, -16.607], [-0.43, 4.507, -16.547], [-3.448, 4.482, -16.516], [-7.945, 2.276, -16.013], [-4.955, 2.287, -15.871], [-10.956, 2.283, -15.796], [-1.908, 2.296, -15.762], [-6.449, 0.316, -15.205], [-9.455, 0.302, -15.19], [-0.421, 0.246, -15.126], [-3.44, 0.276, -15.118], [-7.95, 5.234, -14.78], [-5.056, 5.243, -14.627], [-10.865, 5.192, -14.606], [-1.928, 5.201, -14.544], [-6.543, 3.203, -14.04], [-9.316, 3.186, -14.024], [-0.374, 3.244, -13.968], [-3.522, 3.218, -13.949], [-5.891, 5.711, -12.254], [-10.132, 5.716, -12.231], [-2.004, 5.716, -12.087], [-8.012, 2.3, -11.938], [-3.94, 2.325, -11.728], [-0.061, 2.358, -11.707], [-8.01, 6.826, -11.377], [-0.023, 6.904, -11.176], [-3.978, 6.898, -11.161], [-5.991, 3.514, -11.039], [-10.028, 3.519, -11.02], [-2.016, 3.55, -10.847], [-8.018, 6.929, -8.793], [-12.029, 6.954, -8.684], [-4.014, 6.942, -8.675], [-6.035, 3.478, -8.58], [-10.013, 3.48, -8.568], [-2.001, 3.497, -8.456], [-10.005, 1.134, -7.82], [-6.036, 1.133, -7.821], [-8.022, 4.667, -7.786], [-2.002, 1.135, -7.786], [-12.014, 4.664, -7.763], [-4.034, 4.653, -7.762], [-6.02, 1.158, -5.325], [-8.027, 4.634, -5.325], [-2.007, 1.158, -5.325], [-4.013, 4.634, -5.325], [-10.033, 1.158, -5.325], [0.0, 4.634, -5.325], [-4.013, 2.317, -4.506], [-6.02, 5.793, -4.506], [0.0, 2.317, -4.506], [-2.007, 5.793, -4.506], [-8.027, 2.317, -4.506], [-10.033, 5.793, -4.506], [-4.013, 2.317, -2.048], [-6.02, 5.793, -2.048], [0.0, 2.317, -2.048], [-2.007, 5.793, -2.048], [-8.027, 2.317, -2.048], [-10.033, 5.793, -2.048], [-2.007, 3.476, -1.229], [-4.013, 6.951, -1.229], [-10.033, 3.476, -1.229], [0.0, 6.951, -1.229], [-6.02, 3.476, -1.229], [-8.027, 6.951, -1.229], [-2.007, 3.476, 1.229], [-4.013, 6.951, 1.229], [-10.033, 3.476, 1.229], [0.0, 6.951, 1.229], [-6.02, 3.476, 1.229], [-8.027, 6.951, 1.229], [0.0, 4.634, 2.048], [-2.007, 1.158, 2.048], [-8.027, 4.634, 2.048], [-10.033, 1.158, 2.048], [-4.013, 4.634, 2.048], [-6.02, 1.158, 2.048], [0.0, 4.634, 4.506], [-2.007, 1.158, 4.506], [-8.027, 4.634, 4.506], [-10.033, 1.158, 4.506], [-4.013, 4.634, 4.506], [-6.02, 1.158, 4.506], [-10.033, 5.793, 5.325], [0.0, 2.317, 5.325], [-6.02, 5.793, 5.325], [-8.027, 2.317, 5.325], [-2.007, 5.793, 5.325], [-4.013, 2.317, 5.325], [-8.031, 2.271, 7.69], [-12.042, 2.271, 7.689], [-10.037, 5.844, 7.815], [-4.018, 2.309, 7.826], [-5.993, 5.907, 7.93], [-2.042, 5.906, 7.926], [-10.038, 3.458, 8.395], [-6.08, 3.49, 8.528], [-1.957, 3.49, 8.523], [-11.998, 0.048, 8.798], [-8.078, 0.049, 8.802], [-4.016, 0.153, 9.085], [-10.044, 2.491, 10.61], [-6.698, 2.505, 10.719], [-1.351, 2.505, 10.715], [-8.46, 0.587, 11.227], [-11.628, 0.59, 11.222], [-2.594, 0.432, 11.346], [-5.465, 0.431, 11.353], [-1.078, 5.456, 11.819], [-6.972, 5.454, 11.826], [-4.028, 5.303, 11.861], [-10.042, 5.548, 11.841], [-11.552, 3.484, 12.362], [-8.542, 3.486, 12.363], [-5.566, 3.436, 12.674], [-2.491, 3.441, 12.666], [-4.027, 1.33, 13.178], [-10.038, 1.286, 13.2], [-1.057, 1.229, 13.243], [-6.988, 1.223, 13.255], [-8.556, 6.114, 13.9], [-11.526, 6.121, 13.888], [-5.532, 6.114, 14.005], [-2.524, 6.124, 13.988], [-10.033, 4.015, 14.486], [-0.978, 4.053, 14.539], [-7.07, 4.045, 14.555], [-4.03, 4.042, 14.612], [-8.537, 1.955, 15.176], [-5.538, 1.923, 15.258], [-2.518, 1.937, 15.23], [-11.54, 1.962, 15.16], [-10.03, 6.81, 15.881], [-7.048, 6.798, 15.916], [-4.03, 6.81, 15.904], [-0.995, 6.806, 15.886], [-8.546, 4.715, 16.544], [-5.554, 4.695, 16.576], [-2.506, 4.714, 16.539], [-11.518, 4.719, 16.507], [-10.029, 2.606, 17.18], [-7.051, 2.607, 17.204], [-4.027, 2.61, 17.196], [-0.992, 2.617, 17.169], [-8.544, 0.506, 17.909], [-5.545, 0.494, 17.909], [-2.509, 0.526, 17.844], [-11.523, 0.518, 17.861], [-10.026, 5.377, 18.574], [-7.046, 5.372, 18.595], [-4.047, 5.366, 18.515], [-0.968, 5.367, 18.492]]}, "structure_relaxed_in_r2scan": {"lattice_angstrom": [[0.0, 6.951, 0.0], [-12.04, 0.0, 0.0], [5.435, -3.337, 36.401]], "species": ["Rh", "Rh", "Rh", "Rh", "Ga", "Ga", "Ga", "Ga", "Rh", "Rh", "Rh", "Rh", "Ga", "Ga", "Ga", "Ga", "Rh", "Rh", "Rh", "Rh", "Ga", "Ga", "Ge", "Ga", "Ge", "Ge", "Ge", "Ge", "Ge", "Ge", "Ge", "Ge", "Ge", "Ge", "Ge", "Ge", "Ge", "Ge", "Ge", "Ge", "Ge", "Ge", "Ge", "Ge", "Ge", "Ge", "Ge", "Ge", "Ge", "Ge", "Ge", "Ge", "Ge", "Ge", "Ge", "Ge", "Ge", "Ge", "Ge", "Ge", "Ge", "Ge", "Ge", "Ge", "Ge", "Ge", "Ge", "Ge", "Ge", "Ge", "Ge", "Ge", "Ge", "Ge", "Ge", "Ge", "Ge", "Ge", "Ge", "Ge", "Ge", "Ge", "Ge", "Ge", "Ge", "Ge", "Ge", "Ge", "Ge", "Ge", "Ge", "Ge", "Ge", "Ge", "Ge", "Ge", "Ge", "Ge", "Ge", "Ge", "Ge", "Ge", "Ge", "Ge", "Ge", "Ge", "Ge", "Ge", "Ge", "Ge", "Ge", "Rh", "Rh", "Rh", "Rh", "Ga", "Ga", "Ga", "Ge", "Rh", "Rh", "Rh", "Rh", "Ga", "Ga", "Ga", "Ga", "Rh", "Rh", "Rh", "Rh", "Ga", "Ga", "Ga", "Ga", "Rh", "Rh", "Rh", "Rh", "Ga", "Ga", "Ga", "Ga", "Rh", "Rh", "Rh", "Rh", "Ga", "Ga", "Ga", "Ga", "Rh", "Rh", "Rh", "Rh", "Ga", "Ga", "Ga", "Ga"], "cartesian_positions_angstrom": [[-7.944, 6.611, -17.336], [-4.932, 6.59, -17.292], [-10.963, 6.573, -17.252], [-1.941, 6.578, -17.24], [-6.439, 4.502, -16.6], [-9.45, 4.483, -16.582], [-0.423, 4.509, -16.5], [-3.452, 4.487, -16.479], [-7.941, 2.283, -16.018], [-4.969, 2.281, -15.853], [-10.944, 2.262, -15.777], [-1.912, 2.281, -15.752], [-6.45, 0.312, -15.171], [-9.452, 0.294, -15.152], [-0.407, 0.229, -15.082], [-3.449, 0.262, -15.081], [-7.946, 5.241, -14.775], [-5.055, 5.219, -14.611], [-10.858, 5.157, -14.584], [-1.929, 5.184, -14.55], [-6.555, 3.199, -14.014], [-9.307, 3.167, -13.994], [-0.372, 3.225, -13.948], [-3.521, 3.203, -13.923], [-5.927, 5.732, -12.229], [-10.104, 5.73, -12.204], [-2.009, 5.712, -12.082], [-8.032, 2.32, -11.9], [-3.943, 2.329, -11.71], [-0.055, 2.359, -11.682], [-8.017, 6.841, -11.339], [-0.023, 6.886, -11.182], [-3.983, 6.885, -11.163], [-5.99, 3.537, -11.019], [-10.042, 3.548, -10.982], [-2.014, 3.551, -10.837], [-8.021, 6.937, -8.77], [-12.035, 6.957, -8.678], [-4.015, 6.947, -8.669], [-6.033, 3.476, -8.562], [-10.023, 3.479, -8.538], [-2.005, 3.5, -8.442], [-10.013, 1.127, -7.824], [-6.034, 1.128, -7.825], [-8.023, 4.665, -7.786], [-2.006, 1.134, -7.794], [-12.022, 4.666, -7.761], [-4.034, 4.657, -7.762], [-6.02, 1.158, -5.325], [-8.027, 4.634, -5.325], [-2.007, 1.158, -5.325], [-4.013, 4.634, -5.325], [-10.033, 1.158, -5.325], [0.0, 4.634, -5.325], [-4.013, 2.317, -4.506], [-6.02, 5.793, -4.506], [0.0, 2.317, -4.506], [-2.007, 5.793, -4.506], [-8.027, 2.317, -4.506], [-10.033, 5.793, -4.506], [-4.013, 2.317, -2.048], [-6.02, 5.793, -2.048], [0.0, 2.317, -2.048], [-2.007, 5.793, -2.048], [-8.027, 2.317, -2.048], [-10.033, 5.793, -2.048], [-2.007, 3.476, -1.229], [-4.013, 6.951, -1.229], [-10.033, 3.476, -1.229], [0.0, 6.951, -1.229], [-6.02, 3.476, -1.229], [-8.027, 6.951, -1.229], [-2.007, 3.476, 1.229], [-4.013, 6.951, 1.229], [-10.033, 3.476, 1.229], [0.0, 6.951, 1.229], [-6.02, 3.476, 1.229], [-8.027, 6.951, 1.229], [0.0, 4.634, 2.048], [-2.007, 1.158, 2.048], [-8.027, 4.634, 2.048], [-10.033, 1.158, 2.048], [-4.013, 4.634, 2.048], [-6.02, 1.158, 2.048], [0.0, 4.634, 4.506], [-2.007, 1.158, 4.506], [-8.027, 4.634, 4.506], [-10.033, 1.158, 4.506], [-4.013, 4.634, 4.506], [-6.02, 1.158, 4.506], [-10.033, 5.793, 5.325], [0.0, 2.317, 5.325], [-6.02, 5.793, 5.325], [-8.027, 2.317, 5.325], [-2.007, 5.793, 5.325], [-4.013, 2.317, 5.325], [-8.039, 2.272, 7.687], [-12.032, 2.273, 7.686], [-10.034, 5.876, 7.83], [-4.016, 2.278, 7.823], [-5.987, 5.901, 7.936], [-2.041, 5.902, 7.928], [-10.035, 3.476, 8.384], [-6.082, 3.474, 8.502], [-1.951, 3.475, 8.492], [-12.016, 0.057, 8.791], [-8.055, 0.057, 8.795], [-4.009, 0.119, 9.081], [-10.046, 2.55, 10.621], [-6.709, 2.532, 10.708], [-1.345, 2.53, 10.697], [-8.478, 0.627, 11.232], [-11.613, 0.631, 11.225], [-2.586, 0.448, 11.338], [-5.473, 0.45, 11.353], [-1.078, 5.494, 11.805], [-6.972, 5.488, 11.811], [-4.029, 5.326, 11.849], [-10.043, 5.581, 11.807], [-11.55, 3.545, 12.382], [-8.537, 3.54, 12.38], [-5.565, 3.455, 12.683], [-2.487, 3.465, 12.665], [-4.025, 1.356, 13.157], [-10.034, 1.308, 13.188], [-1.054, 1.248, 13.216], [-6.995, 1.242, 13.233], [-8.548, 6.141, 13.909], [-11.53, 6.156, 13.888], [-5.521, 6.125, 14.014], [-2.534, 6.14, 13.996], [-10.033, 4.039, 14.472], [-0.986, 4.068, 14.532], [-7.069, 4.057, 14.548], [-4.027, 4.049, 14.614], [-8.543, 1.968, 15.19], [-5.541, 1.915, 15.26], [-2.512, 1.936, 15.22], [-11.537, 1.969, 15.158], [-10.031, 6.81, 15.872], [-7.046, 6.796, 15.911], [-4.032, 6.822, 15.906], [-0.998, 6.808, 15.877], [-8.544, 4.721, 16.554], [-5.551, 4.683, 16.575], [-2.508, 4.708, 16.537], [-11.522, 4.719, 16.5], [-10.036, 2.604, 17.178], [-7.045, 2.598, 17.208], [-4.025, 2.586, 17.193], [-0.997, 2.602, 17.162], [-8.542, 0.501, 17.907], [-5.557, 0.474, 17.917], [-2.51, 0.515, 17.835], [-11.515, 0.51, 17.859], [-10.031, 5.35, 18.584], [-7.04, 5.338, 18.605], [-4.049, 5.336, 18.51], [-0.972, 5.342, 18.486]]}}, {"contact_face": "(100)", "contact_strains_percent": [4.2, -5.5], "area_angstrom2": 97.6, "formula": "Ga44Ge102Rh55", "electron_barrier_eV": 0.66, "hole_barrier_eV": -0.0, "interface_energy_J_per_m2": 0.67, "k_mesh": [4, 2, 1], "largest_force_eV_per_angstrom": 0.096, "relaxation_settled": true, "thickest_mixed_layer_angstrom": 0.0, "contact_atoms": 99, "contact_atoms_over_3.6_angstrom_from_the_semiconductors": 59, "structure_from_the_learned_potential": {"lattice_angstrom": [[0.0, 6.951, 0.0], [-14.047, -3.476, 0.0], [5.743, 0.38, 37.249]], "species": ["Rh", "Rh", "Rh", "Rh", "Rh", "Rh", "Rh", "Rh", "Rh", "Rh", "Rh", "Ga", "Ga", "Ga", "Ga", "Ga", "Ga", "Ga", "Ga", "Ga", "Ga", "Ga", "Rh", "Rh", "Rh", "Rh", "Rh", "Rh", "Rh", "Rh", "Rh", "Rh", "Rh", "Ge", "Ge", "Ge", "Ge", "Ge", "Ge", "Ge", "Ge", "Ge", "Ge", "Ge", "Ge", "Ge", "Ge", "Ge", "Ge", "Ge", "Ge", "Ge", "Ge", "Ge", "Ge", "Ge", "Ge", "Ge", "Ge", "Ge", "Ge", "Ge", "Ge", "Ge", "Ge", "Ge", "Ge", "Ge", "Ge", "Ge", "Ge", "Ge", "Ge", "Ge", "Ge", "Ge", "Ge", "Ge", "Ge", "Ge", "Ge", "Ge", "Ge", "Ge", "Ge", "Ge", "Ge", "Ge", "Ge", "Ge", "Ge", "Ge", "Ge", "Ge", "Ge", "Ge", "Ge", "Ge", "Ge", "Ge", "Ge", "Ge", "Ge", "Ge", "Ge", "Ge", "Ge", "Ge", "Ge", "Ge", "Ge", "Ge", "Ge", "Ge", "Ge", "Ge", "Ge", "Ge", "Ge", "Ge", "Ge", "Ge", "Ge", "Ge", "Ge", "Ge", "Ge", "Ge", "Ge", "Ge", "Ge", "Ge", "Ge", "Ge", "Ge", "Rh", "Rh", "Rh", "Rh", "Rh", "Rh", "Rh", "Rh", "Rh", "Rh", "Rh", "Ga", "Ga", "Ga", "Ga", "Ga", "Ga", "Ga", "Ga", "Ga", "Ga", "Ga", "Rh", "Rh", "Rh", "Rh", "Rh", "Rh", "Rh", "Rh", "Rh", "Rh", "Rh", "Ga", "Ga", "Ga", "Ga", "Ga", "Ga", "Ga", "Ga", "Ga", "Ga", "Ga", "Rh", "Rh", "Rh", "Rh", "Rh", "Rh", "Rh", "Rh", "Rh", "Rh", "Rh", "Ga", "Ga", "Ga", "Ga", "Ga", "Ga", "Ga", "Ga", "Ga", "Ga", "Ga"], "cartesian_positions_angstrom": [[-14.15, 2.663, -15.668], [-12.878, -0.186, -15.643], [-3.959, 0.77, -15.704], [-5.228, 3.618, -15.691], [-1.379, 2.021, -15.68], [-2.67, 4.898, -15.677], [-7.775, 2.342, -15.538], [-6.521, -0.486, -15.563], [-9.065, -1.743, -15.562], [-10.331, 1.107, -15.55], [-11.599, 3.931, -15.556], [-0.783, 4.108, -14.176], [-3.257, 2.835, -14.233], [-13.524, -2.2, -14.117], [-4.592, 5.646, -14.152], [-12.192, 1.932, -14.04], [-10.966, -0.942, -14.037], [-2.019, -0.015, -14.122], [-7.16, 4.404, -14.062], [-8.377, 0.279, -13.998], [-9.731, 3.196, -14.003], [-5.941, 1.447, -13.96], [-14.164, 2.648, -12.696], [-12.902, -0.012, -12.624], [-3.893, 0.808, -12.758], [-5.155, 3.458, -12.776], [-1.357, 2.132, -12.621], [-2.75, 4.904, -12.581], [-7.868, 2.489, -12.439], [-10.246, 1.054, -12.414], [-6.331, -0.865, -12.31], [-11.78, -2.757, -12.293], [-9.108, -1.692, -12.406], [-0.892, 4.178, -11.15], [-3.363, 2.724, -11.176], [-12.285, 1.95, -10.976], [-13.959, -2.541, -11.03], [-9.768, 3.234, -11.036], [-4.212, -0.75, -11.014], [-6.618, 4.027, -10.977], [-8.078, 0.329, -11.115], [-11.134, -0.777, -10.992], [-0.024, 4.6, -7.877], [-13.996, -3.425, -8.675], [-2.092, 3.418, -8.827], [-11.95, -0.02, -8.697], [-6.069, 3.544, -8.611], [-4.017, -0.055, -8.64], [-9.999, 3.451, -8.586], [-8.053, 0.055, -8.651], [-6.027, 1.177, -7.836], [-1.993, 1.142, -7.819], [-12.005, -2.313, -7.768], [-8.047, 4.69, -7.768], [-4.009, 4.618, -7.776], [-10.02, 1.163, -7.75], [-8.027, 4.634, -5.325], [-4.013, 4.634, -5.325], [-6.02, 1.158, -5.325], [0.0, 4.634, -5.325], [-2.007, 1.158, -5.325], [-10.033, 1.158, -5.325], [-12.04, -2.317, -5.325], [-6.02, -1.158, -4.506], [-2.007, 5.793, -4.506], [-4.013, 2.317, -4.506], [-12.04, 2.317, -4.506], [0.0, 2.317, -4.506], [-8.027, 2.317, -4.506], [-10.033, -1.158, -4.506], [-6.02, -1.158, -2.048], [-2.007, 5.793, -2.048], [-4.013, 2.317, -2.048], [-12.04, 2.317, -2.048], [0.0, 2.317, -2.048], [-8.027, 2.317, -2.048], [-10.033, -1.158, -2.048], [-4.013, 0.0, -1.229], [0.0, 6.951, -1.229], [-2.007, 3.476, -1.229], [-10.033, 3.476, -1.229], [-12.04, 0.0, -1.229], [-6.02, 3.476, -1.229], [-8.027, 0.0, -1.229], [-4.013, 0.0, 1.229], [0.0, 6.951, 1.229], [-2.007, 3.476, 1.229], [-10.033, 3.476, 1.229], [-12.04, 0.0, 1.229], [-6.02, 3.476, 1.229], [-8.027, 0.0, 1.229], [-2.007, 1.158, 2.048], [-12.04, -2.317, 2.048], [0.0, 4.634, 2.048], [-8.027, 4.634, 2.048], [-10.033, 1.158, 2.048], [-4.013, 4.634, 2.048], [-6.02, 1.158, 2.048], [-2.007, 1.158, 4.506], [-12.04, -2.317, 4.506], [0.0, 4.634, 4.506], [-8.027, 4.634, 4.506], [-10.033, 1.158, 4.506], [-4.013, 4.634, 4.506], [-6.02, 1.158, 4.506], [0.0, 2.317, 5.325], [-10.033, -1.158, 5.325], [-12.04, 2.317, 5.325], [-6.02, -1.158, 5.325], [-8.027, 2.317, 5.325], [-2.007, 5.793, 5.325], [-4.013, 2.317, 5.325], [-10.046, -1.163, 7.752], [-2.014, 5.802, 7.779], [-12.021, 2.266, 7.769], [-8.054, 2.312, 7.768], [-4.026, 2.324, 7.823], [-14.041, -1.172, 7.834], [-12.012, -0.052, 8.652], [-10.06, 3.498, 8.582], [-2.003, 3.526, 8.652], [-14.005, 3.413, 8.604], [-8.116, 0.02, 8.695], [-3.943, 0.041, 8.825], [-6.064, 3.427, 8.67], [-6.002, -1.125, 7.859], [-8.91, 0.794, 10.996], [-13.45, 2.96, 10.966], [-1.781, 4.254, 11.018], [-11.976, -0.316, 11.122], [-10.276, 3.72, 11.029], [-7.756, 5.024, 10.967], [-6.08, 2.56, 11.031], [-2.61, 0.796, 11.177], [-5.079, -0.668, 11.148], [-10.918, 1.695, 12.421], [-13.708, 0.905, 12.306], [-8.261, 2.79, 12.295], [-9.778, -1.048, 12.419], [-12.16, -2.484, 12.431], [-3.236, 5.555, 12.592], [-4.626, 1.375, 12.625], [-0.834, 0.053, 12.788], [-2.09, 2.703, 12.769], [-7.128, 0.048, 12.614], [-5.871, 4.339, 12.683], [-0.034, 2.06, 13.954], [-10.3, 3.773, 14.006], [-11.651, -0.262, 14.002], [-12.871, 2.57, 14.065], [-3.97, 3.524, 14.122], [-9.062, 0.963, 14.04], [-7.838, 5.05, 14.041], [-1.39, 4.813, 14.16], [-6.509, 2.234, 14.114], [-2.728, 0.673, 14.24], [-5.205, -0.602, 14.175], [-8.433, 3.047, 15.56], [-9.701, -1.083, 15.552], [-13.51, 0.508, 15.565], [-10.967, 1.767, 15.566], [-12.258, -2.319, 15.539], [-3.319, 5.56, 15.678], [-4.61, 1.487, 15.679], [-2.029, 2.738, 15.708], [-0.758, 6.837, 15.698], [-7.156, 0.214, 15.639], [-5.885, 4.319, 15.664], [-12.881, 2.572, 17.096], [-11.608, -0.282, 17.074], [-10.345, 3.833, 17.069], [-1.387, 4.789, 17.144], [-0.11, 1.941, 17.109], [-3.954, 3.521, 17.156], [-2.674, 0.684, 17.169], [-6.524, 2.264, 17.136], [-5.237, -0.586, 17.153], [-9.067, 0.987, 17.092], [-7.794, 5.101, 17.106], [-13.527, 0.516, 18.586], [-12.252, -2.332, 18.568], [-10.974, 1.78, 18.584], [-2.04, 2.74, 18.682], [-0.765, 6.843, 18.667], [-4.591, 1.469, 18.665], [-3.317, 5.578, 18.667], [-7.146, 0.204, 18.624], [-5.864, 4.305, 18.653], [-9.701, -1.061, 18.584], [-8.428, 3.055, 18.595], [-12.902, 2.57, 20.106], [-11.617, -0.275, 20.082], [-10.337, 3.839, 20.094], [-1.409, 4.785, 20.155], [-0.133, 1.941, 20.142], [-3.945, 3.524, 20.183], [-2.682, 0.688, 20.177], [-6.494, 2.258, 20.144], [-5.222, -0.581, 20.159], [-9.053, 0.995, 20.097], [-7.766, 5.095, 20.114]]}, "structure_relaxed_in_r2scan": {"lattice_angstrom": [[0.0, 6.951, 0.0], [-14.047, -3.476, 0.0], [5.746, 0.395, 37.229]], "species": ["Rh", "Rh", "Rh", "Rh", "Rh", "Rh", "Rh", "Rh", "Rh", "Rh", "Rh", "Ga", "Ga", "Ga", "Ga", "Ga", "Ga", "Ga", "Ga", "Ga", "Ga", "Ga", "Rh", "Rh", "Rh", "Rh", "Rh", "Rh", "Rh", "Rh", "Rh", "Rh", "Rh", "Ge", "Ge", "Ge", "Ge", "Ge", "Ge", "Ge", "Ge", "Ge", "Ge", "Ge", "Ge", "Ge", "Ge", "Ge", "Ge", "Ge", "Ge", "Ge", "Ge", "Ge", "Ge", "Ge", "Ge", "Ge", "Ge", "Ge", "Ge", "Ge", "Ge", "Ge", "Ge", "Ge", "Ge", "Ge", "Ge", "Ge", "Ge", "Ge", "Ge", "Ge", "Ge", "Ge", "Ge", "Ge", "Ge", "Ge", "Ge", "Ge", "Ge", "Ge", "Ge", "Ge", "Ge", "Ge", "Ge", "Ge", "Ge", "Ge", "Ge", "Ge", "Ge", "Ge", "Ge", "Ge", "Ge", "Ge", "Ge", "Ge", "Ge", "Ge", "Ge", "Ge", "Ge", "Ge", "Ge", "Ge", "Ge", "Ge", "Ge", "Ge", "Ge", "Ge", "Ge", "Ge", "Ge", "Ge", "Ge", "Ge", "Ge", "Ge", "Ge", "Ge", "Ge", "Ge", "Ge", "Ge", "Ge", "Ge", "Ge", "Ge", "Ge", "Rh", "Rh", "Rh", "Rh", "Rh", "Rh", "Rh", "Rh", "Rh", "Rh", "Rh", "Ga", "Ga", "Ga", "Ga", "Ga", "Ga", "Ga", "Ga", "Ga", "Ga", "Ga", "Rh", "Rh", "Rh", "Rh", "Rh", "Rh", "Rh", "Rh", "Rh", "Rh", "Rh", "Ga", "Ga", "Ga", "Ga", "Ga", "Ga", "Ga", "Ga", "Ga", "Ga", "Ga", "Rh", "Rh", "Rh", "Rh", "Rh", "Rh", "Rh", "Rh", "Rh", "Rh", "Rh", "Ga", "Ga", "Ga", "Ga", "Ga", "Ga", "Ga", "Ga", "Ga", "Ga", "Ga"], "cartesian_positions_angstrom": [[-14.148, 2.622, -15.651], [-12.878, -0.191, -15.6], [-3.964, 0.758, -15.707], [-5.224, 3.57, -15.706], [-1.371, 1.987, -15.679], [-2.68, 4.891, -15.663], [-7.802, 2.371, -15.514], [-6.53, -0.511, -15.549], [-9.085, -1.722, -15.561], [-10.339, 1.1, -15.51], [-11.612, 3.926, -15.523], [-0.788, 4.096, -14.149], [-3.26, 2.823, -14.242], [-13.539, -2.206, -14.086], [-4.616, 5.614, -14.162], [-12.204, 1.945, -13.964], [-10.971, -0.932, -13.992], [-2.029, -0.032, -14.119], [-7.177, 4.397, -14.05], [-8.375, 0.283, -13.966], [-9.743, 3.193, -13.957], [-5.948, 1.424, -13.969], [-14.216, 2.667, -12.65], [-12.941, 0.004, -12.546], [-3.898, 0.784, -12.768], [-5.157, 3.432, -12.794], [-1.396, 2.122, -12.626], [-2.792, 4.912, -12.586], [-7.841, 2.465, -12.449], [-10.256, 1.032, -12.414], [-6.327, -0.876, -12.335], [-11.765, -2.745, -12.337], [-9.088, -1.712, -12.411], [-0.954, 4.161, -11.151], [-3.41, 2.681, -11.163], [-12.279, 1.967, -10.958], [-13.898, -2.477, -11.022], [-9.787, 3.207, -11.06], [-4.227, -0.746, -10.997], [-6.605, 4.017, -10.978], [-8.106, 0.317, -11.118], [-11.123, -0.772, -10.96], [-0.003, 4.611, -7.845], [-13.986, -3.409, -8.656], [-2.044, 3.464, -8.805], [-11.945, 0.003, -8.661], [-6.058, 3.554, -8.601], [-4.012, -0.025, -8.622], [-10.007, 3.459, -8.594], [-8.051, 0.067, -8.645], [-6.027, 1.181, -7.837], [-1.979, 1.166, -7.823], [-12.001, -2.299, -7.76], [-8.047, 4.69, -7.776], [-3.995, 4.633, -7.781], [-10.013, 1.174, -7.74], [-8.027, 4.634, -5.325], [-4.013, 4.634, -5.325], [-6.02, 1.158, -5.325], [0.0, 4.634, -5.325], [-2.007, 1.158, -5.325], [-10.033, 1.158, -5.325], [-12.04, -2.317, -5.325], [-6.02, -1.158, -4.506], [-2.007, 5.793, -4.506], [-4.013, 2.317, -4.506], [-12.04, 2.317, -4.506], [0.0, 2.317, -4.506], [-8.027, 2.317, -4.506], [-10.033, -1.158, -4.506], [-6.02, -1.158, -2.048], [-2.007, 5.793, -2.048], [-4.013, 2.317, -2.048], [-12.04, 2.317, -2.048], [0.0, 2.317, -2.048], [-8.027, 2.317, -2.048], [-10.033, -1.158, -2.048], [-4.013, 0.0, -1.229], [0.0, 6.951, -1.229], [-2.007, 3.476, -1.229], [-10.033, 3.476, -1.229], [-12.04, 0.0, -1.229], [-6.02, 3.476, -1.229], [-8.027, 0.0, -1.229], [-4.013, 0.0, 1.229], [0.0, 6.951, 1.229], [-2.007, 3.476, 1.229], [-10.033, 3.476, 1.229], [-12.04, 0.0, 1.229], [-6.02, 3.476, 1.229], [-8.027, 0.0, 1.229], [-2.007, 1.158, 2.048], [-12.04, -2.317, 2.048], [0.0, 4.634, 2.048], [-8.027, 4.634, 2.048], [-10.033, 1.158, 2.048], [-4.013, 4.634, 2.048], [-6.02, 1.158, 2.048], [-2.007, 1.158, 4.506], [-12.04, -2.317, 4.506], [0.0, 4.634, 4.506], [-8.027, 4.634, 4.506], [-10.033, 1.158, 4.506], [-4.013, 4.634, 4.506], [-6.02, 1.158, 4.506], [0.0, 2.317, 5.325], [-10.033, -1.158, 5.325], [-12.04, 2.317, 5.325], [-6.02, -1.158, 5.325], [-8.027, 2.317, 5.325], [-2.007, 5.793, 5.325], [-4.013, 2.317, 5.325], [-10.055, -1.17, 7.742], [-2.031, 5.795, 7.784], [-12.023, 2.263, 7.779], [-8.065, 2.299, 7.76], [-4.041, 2.31, 7.826], [-14.039, -1.174, 7.837], [-12.014, -0.065, 8.655], [-10.059, 3.494, 8.591], [-2.006, 3.502, 8.629], [-14.015, 3.405, 8.597], [-8.122, -0.002, 8.663], [-3.995, 0.005, 8.795], [-6.081, 3.41, 8.654], [-6.026, -1.137, 7.836], [-8.93, 0.789, 10.969], [-13.464, 2.966, 10.975], [-1.771, 4.244, 10.999], [-11.954, -0.308, 11.133], [-10.265, 3.744, 11.055], [-7.754, 5.009, 10.952], [-6.154, 2.491, 11.029], [-2.56, 0.838, 11.169], [-5.022, -0.653, 11.144], [-10.936, 1.706, 12.428], [-13.716, 0.913, 12.337], [-8.282, 2.78, 12.345], [-9.768, -1.041, 12.421], [-12.19, -2.462, 12.447], [-3.199, 5.548, 12.593], [-4.588, 1.378, 12.626], [-0.831, 0.078, 12.813], [-2.091, 2.727, 12.782], [-7.091, 0.029, 12.537], [-5.819, 4.314, 12.642], [-0.033, 2.086, 13.969], [-10.292, 3.77, 13.965], [-11.653, -0.272, 13.973], [-12.856, 2.574, 14.058], [-3.964, 3.538, 14.123], [-9.058, 0.946, 13.996], [-7.825, 5.035, 13.968], [-1.372, 4.845, 14.171], [-6.494, 2.235, 14.084], [-2.729, 0.684, 14.25], [-5.2, -0.592, 14.149], [-8.42, 3.048, 15.528], [-9.693, -1.08, 15.52], [-13.503, 0.535, 15.554], [-10.946, 1.74, 15.567], [-12.231, -2.352, 15.517], [-3.311, 5.566, 15.669], [-4.62, 1.518, 15.685], [-2.025, 2.747, 15.717], [-0.766, 6.883, 15.719], [-7.156, 0.215, 15.6], [-5.888, 4.355, 15.651], [-12.877, 2.573, 17.082], [-11.603, -0.288, 17.048], [-10.329, 3.826, 17.045], [-1.381, 4.809, 17.136], [-0.098, 1.958, 17.095], [-3.959, 3.534, 17.157], [-2.681, 0.698, 17.177], [-6.523, 2.274, 17.125], [-5.235, -0.57, 17.14], [-9.061, 0.985, 17.075], [-7.8, 5.104, 17.084], [-13.524, 0.514, 18.557], [-12.247, -2.337, 18.539], [-10.977, 1.792, 18.584], [-2.042, 2.755, 18.698], [-0.765, 6.853, 18.681], [-4.592, 1.476, 18.676], [-3.313, 5.579, 18.652], [-7.144, 0.208, 18.616], [-5.872, 4.331, 18.655], [-9.698, -1.058, 18.562], [-8.418, 3.037, 18.579], [-12.908, 2.562, 20.1], [-11.609, -0.276, 20.06], [-10.33, 3.838, 20.078], [-1.412, 4.795, 20.154], [-0.144, 1.937, 20.139], [-3.96, 3.541, 20.191], [-2.686, 0.704, 20.188], [-6.487, 2.266, 20.153], [-5.226, -0.568, 20.16], [-9.054, 0.989, 20.094], [-7.766, 5.096, 20.11]]}}, {"contact_face": "(210)", "contact_strains_percent": [3.5, 0.2], "area_angstrom2": 83.7, "formula": "Ga38Ge97Rh37", "electron_barrier_eV": 0.75, "hole_barrier_eV": -0.1, "interface_energy_J_per_m2": 0.82, "k_mesh": [4, 2, 1], "largest_force_eV_per_angstrom": 0.055, "relaxation_settled": true, "thickest_mixed_layer_angstrom": 1.5, "contact_atoms": 75, "contact_atoms_over_3.6_angstrom_from_the_semiconductors": 49, "structure_from_the_learned_potential": {"lattice_angstrom": [[0.0, 6.951, 0.0], [-12.04, 0.0, 0.0], [-5.188, 3.344, 39.616]], "species": ["Rh", "Rh", "Rh", "Rh", "Ga", "Ga", "Ga", "Ga", "Rh", "Rh", "Rh", "Rh", "Ga", "Ga", "Ga", "Ga", "Rh", "Rh", "Rh", "Rh", "Ge", "Ga", "Ga", "Ga", "Ge", "Ge", "Ge", "Ge", "Ge", "Ge", "Ge", "Ge", "Ge", "Ge", "Ge", "Ge", "Ge", "Ge", "Ge", "Ge", "Ge", "Ge", "Ge", "Ge", "Ge", "Ge", "Ge", "Ge", "Ge", "Ge", "Ge", "Ge", "Ge", "Ge", "Ge", "Ge", "Ge", "Ge", "Ge", "Ge", "Ge", "Ge", "Ge", "Ge", "Ge", "Ge", "Ge", "Ge", "Ge", "Ge", "Ge", "Ge", "Ge", "Ge", "Ge", "Ge", "Ge", "Ge", "Ge", "Ge", "Ge", "Ge", "Ge", "Ge", "Ge", "Ge", "Ge", "Ge", "Ge", "Ge", "Ge", "Ge", "Ge", "Ge", "Ge", "Ge", "Ge", "Ge", "Ge", "Ge", "Ge", "Ge", "Ge", "Ge", "Ge", "Ge", "Ge", "Ge", "Ge", "Ge", "Ge", "Ge", "Ge", "Ge", "Ge", "Ge", "Ge", "Ge", "Ge", "Rh", "Rh", "Ga", "Ga", "Ga", "Ge", "Rh", "Rh", "Rh", "Ga", "Ga", "Ga", "Ga", "Rh", "Rh", "Rh", "Rh", "Ga", "Ga", "Ga", "Ga", "Rh", "Rh", "Rh", "Rh", "Ga", "Ga", "Ga", "Ga", "Rh", "Rh", "Rh", "Rh", "Ga", "Ga", "Ga", "Ga", "Rh", "Rh", "Rh", "Rh", "Ga", "Ga", "Ga", "Ga", "Rh", "Rh", "Rh", "Rh", "Ga", "Ga", "Ga", "Ga"], "cartesian_positions_angstrom": [[-1.937, 1.514, -17.371], [-10.963, 1.567, -17.298], [-4.971, 1.56, -17.299], [-7.966, 1.566, -17.265], [-3.468, 3.617, -16.656], [-0.42, 3.64, -16.644], [-9.48, 3.621, -16.526], [-6.458, 3.622, -16.515], [-1.958, 5.83, -16.002], [-7.966, 5.794, -15.879], [-10.988, 5.818, -15.912], [-4.929, 5.815, -15.868], [-3.43, 0.876, -15.219], [-0.46, 0.849, -15.211], [-9.481, 0.873, -15.129], [-6.456, 0.874, -15.118], [-1.952, 2.939, -14.839], [-11.109, 2.861, -14.617], [-4.83, 2.875, -14.598], [-7.975, 2.868, -14.553], [-3.353, 4.908, -14.072], [-0.494, 4.939, -14.055], [-9.507, 4.898, -13.992], [-6.466, 4.911, -13.976], [-11.904, 2.402, -12.224], [-4.134, 2.379, -12.178], [-8.011, 2.428, -12.072], [-2.037, 5.681, -11.952], [-9.95, 5.763, -11.761], [-6.071, 5.766, -11.739], [-12.014, 0.063, -11.253], [-1.997, 3.34, -11.192], [-4.027, 0.062, -11.186], [-8.015, 0.126, -11.065], [-10.0, 3.441, -10.976], [-6.036, 3.445, -10.962], [-0.009, 0.017, -8.716], [-1.996, 3.446, -8.691], [-3.996, 0.021, -8.679], [-8.023, 0.041, -8.605], [-10.034, 3.46, -8.551], [-6.007, 3.462, -8.541], [-0.015, 4.648, -7.814], [-3.982, 4.644, -7.809], [-1.996, 1.158, -7.798], [-10.053, 1.144, -7.773], [-8.022, 4.654, -7.779], [-5.999, 1.146, -7.766], [-6.02, 1.158, -5.325], [-8.027, 4.634, -5.325], [-2.007, 1.158, -5.325], [-4.013, 4.634, -5.325], [-10.033, 1.158, -5.325], [0.0, 4.634, -5.325], [-4.013, 2.317, -4.506], [-6.02, 5.793, -4.506], [0.0, 2.317, -4.506], [-2.007, 5.793, -4.506], [-8.027, 2.317, -4.506], [-10.033, 5.793, -4.506], [-4.013, 2.317, -2.048], [-6.02, 5.793, -2.048], [0.0, 2.317, -2.048], [-2.007, 5.793, -2.048], [-8.027, 2.317, -2.048], [-10.033, 5.793, -2.048], [-2.007, 3.476, -1.229], [-4.013, 6.951, -1.229], [-10.033, 3.476, -1.229], [0.0, 6.951, -1.229], [-6.02, 3.476, -1.229], [-8.027, 6.951, -1.229], [-2.007, 3.476, 1.229], [-4.013, 6.951, 1.229], [-10.033, 3.476, 1.229], [0.0, 6.951, 1.229], [-6.02, 3.476, 1.229], [-8.027, 6.951, 1.229], [0.0, 4.634, 2.048], [-2.007, 1.158, 2.048], [-8.027, 4.634, 2.048], [-10.033, 1.158, 2.048], [-4.013, 4.634, 2.048], [-6.02, 1.158, 2.048], [0.0, 4.634, 4.506], [-2.007, 1.158, 4.506], [-8.027, 4.634, 4.506], [-10.033, 1.158, 4.506], [-4.013, 4.634, 4.506], [-6.02, 1.158, 4.506], [-10.033, 5.793, 5.325], [0.0, 2.317, 5.325], [-6.02, 5.793, 5.325], [-8.027, 2.317, 5.325], [-2.007, 5.793, 5.325], [-4.013, 2.317, 5.325], [-10.031, 5.785, 7.766], [-12.046, 2.319, 7.768], [-7.965, 2.344, 7.766], [-2.061, 5.799, 7.806], [-5.979, 5.772, 7.815], [-4.047, 2.282, 7.82], [-8.009, 0.019, 8.51], [-0.015, 6.952, 8.54], [-10.009, 3.439, 8.547], [-2.035, 3.456, 8.613], [-5.995, 3.478, 8.76], [-4.029, 6.951, 8.797], [-8.033, 0.059, 10.925], [-12.043, 0.094, 10.964], [-10.021, 3.385, 10.981], [-2.304, 3.679, 11.049], [-5.897, 3.558, 11.307], [-4.061, 6.888, 11.37], [-12.006, 4.651, 11.567], [-8.082, 4.666, 11.664], [-10.021, 1.099, 11.99], [-1.922, 1.184, 12.122], [-6.162, 1.18, 12.146], [-4.008, 4.683, 12.436], [-1.391, 3.408, 13.32], [-5.721, 5.712, 13.802], [-11.586, 5.613, 13.823], [-8.629, 5.629, 13.836], [-2.461, 5.669, 13.9], [-10.095, 0.694, 14.448], [-1.183, 0.692, 14.498], [-7.034, 0.746, 14.495], [-11.572, 2.765, 14.873], [-8.649, 2.75, 14.978], [-5.712, 2.773, 14.981], [-2.787, 2.585, 15.096], [-4.144, 4.674, 15.633], [-10.119, 4.762, 15.755], [-7.137, 4.817, 15.782], [-1.091, 4.875, 15.825], [-5.566, 6.935, 16.333], [-11.631, 6.956, 16.398], [-8.62, 6.945, 16.4], [-2.665, 6.953, 16.387], [-4.14, 2.004, 17.111], [-10.168, 2.057, 17.096], [-1.113, 2.094, 17.117], [-7.147, 2.068, 17.119], [-8.642, 4.14, 17.734], [-11.638, 4.142, 17.742], [-2.635, 4.133, 17.707], [-5.614, 4.134, 17.708], [-10.148, 6.255, 18.398], [-1.113, 6.258, 18.406], [-4.121, 6.2, 18.322], [-7.134, 6.248, 18.394], [-8.658, 1.383, 19.054], [-11.666, 1.39, 19.07], [-2.601, 1.388, 19.064], [-5.637, 1.366, 19.056], [-10.158, 3.478, 19.718], [-1.119, 3.489, 19.74], [-4.113, 3.483, 19.716], [-7.133, 3.463, 19.686], [-8.646, 5.566, 20.35], [-11.662, 5.578, 20.38], [-2.613, 5.573, 20.368], [-5.612, 5.565, 20.34], [-10.168, 0.729, 21.056], [-1.12, 0.712, 21.068], [-4.11, 0.705, 21.015], [-7.138, 0.703, 21.013], [-8.661, 2.81, 21.679], [-11.659, 2.813, 21.742], [-2.611, 2.815, 21.731], [-5.605, 2.807, 21.67]]}, "structure_relaxed_in_r2scan": {"lattice_angstrom": [[0.0, 6.951, 0.0], [-12.04, 0.0, 0.0], [-5.202, 3.396, 39.582]], "species": ["Rh", "Rh", "Rh", "Rh", "Ga", "Ga", "Ga", "Ga", "Rh", "Rh", "Rh", "Rh", "Ga", "Ga", "Ga", "Ga", "Rh", "Rh", "Rh", "Rh", "Ge", "Ga", "Ga", "Ga", "Ge", "Ge", "Ge", "Ge", "Ge", "Ge", "Ge", "Ge", "Ge", "Ge", "Ge", "Ge", "Ge", "Ge", "Ge", "Ge", "Ge", "Ge", "Ge", "Ge", "Ge", "Ge", "Ge", "Ge", "Ge", "Ge", "Ge", "Ge", "Ge", "Ge", "Ge", "Ge", "Ge", "Ge", "Ge", "Ge", "Ge", "Ge", "Ge", "Ge", "Ge", "Ge", "Ge", "Ge", "Ge", "Ge", "Ge", "Ge", "Ge", "Ge", "Ge", "Ge", "Ge", "Ge", "Ge", "Ge", "Ge", "Ge", "Ge", "Ge", "Ge", "Ge", "Ge", "Ge", "Ge", "Ge", "Ge", "Ge", "Ge", "Ge", "Ge", "Ge", "Ge", "Ge", "Ge", "Ge", "Ge", "Ge", "Ge", "Ge", "Ge", "Ge", "Ge", "Ge", "Ge", "Ge", "Ge", "Ge", "Ge", "Ge", "Ge", "Ge", "Ge", "Ge", "Ge", "Rh", "Rh", "Ga", "Ga", "Ga", "Ge", "Rh", "Rh", "Rh", "Ga", "Ga", "Ga", "Ga", "Rh", "Rh", "Rh", "Rh", "Ga", "Ga", "Ga", "Ga", "Rh", "Rh", "Rh", "Rh", "Ga", "Ga", "Ga", "Ga", "Rh", "Rh", "Rh", "Rh", "Ga", "Ga", "Ga", "Ga", "Rh", "Rh", "Rh", "Rh", "Ga", "Ga", "Ga", "Ga", "Rh", "Rh", "Rh", "Rh", "Ga", "Ga", "Ga", "Ga"], "cartesian_positions_angstrom": [[-1.926, 1.499, -17.379], [-10.953, 1.563, -17.281], [-4.953, 1.555, -17.268], [-7.953, 1.57, -17.249], [-3.439, 3.619, -16.63], [-0.422, 3.629, -16.63], [-9.466, 3.637, -16.482], [-6.442, 3.633, -16.474], [-1.947, 5.829, -15.996], [-7.956, 5.829, -15.847], [-10.983, 5.853, -15.898], [-4.908, 5.838, -15.846], [-3.425, 0.89, -15.179], [-0.445, 0.874, -15.182], [-9.476, 0.909, -15.095], [-6.436, 0.906, -15.074], [-1.937, 2.92, -14.819], [-11.098, 2.926, -14.613], [-4.802, 2.938, -14.575], [-7.955, 2.894, -14.548], [-3.316, 4.928, -14.023], [-0.491, 4.956, -14.038], [-9.488, 4.93, -13.963], [-6.451, 4.932, -13.943], [-11.956, 2.406, -12.204], [-4.114, 2.387, -12.134], [-8.02, 2.421, -12.066], [-2.091, 5.681, -11.889], [-9.96, 5.753, -11.74], [-6.079, 5.76, -11.709], [-12.019, 0.062, -11.263], [-2.012, 3.34, -11.14], [-4.061, 0.078, -11.143], [-8.026, 0.121, -11.043], [-10.02, 3.413, -10.981], [-6.044, 3.422, -10.955], [-0.018, 0.009, -8.709], [-2.005, 3.443, -8.654], [-4.019, 0.027, -8.646], [-8.033, 0.045, -8.588], [-10.039, 3.46, -8.549], [-6.021, 3.464, -8.53], [-0.018, 4.641, -7.818], [-3.996, 4.641, -7.811], [-2.006, 1.147, -7.798], [-10.059, 1.144, -7.778], [-8.032, 4.654, -7.785], [-6.017, 1.151, -7.76], [-6.02, 1.158, -5.325], [-8.027, 4.634, -5.325], [-2.007, 1.158, -5.325], [-4.013, 4.634, -5.325], [-10.033, 1.158, -5.325], [0.0, 4.634, -5.325], [-4.013, 2.317, -4.506], [-6.02, 5.793, -4.506], [0.0, 2.317, -4.506], [-2.007, 5.793, -4.506], [-8.027, 2.317, -4.506], [-10.033, 5.793, -4.506], [-4.013, 2.317, -2.048], [-6.02, 5.793, -2.048], [0.0, 2.317, -2.048], [-2.007, 5.793, -2.048], [-8.027, 2.317, -2.048], [-10.033, 5.793, -2.048], [-2.007, 3.476, -1.229], [-4.013, 6.951, -1.229], [-10.033, 3.476, -1.229], [0.0, 6.951, -1.229], [-6.02, 3.476, -1.229], [-8.027, 6.951, -1.229], [-2.007, 3.476, 1.229], [-4.013, 6.951, 1.229], [-10.033, 3.476, 1.229], [0.0, 6.951, 1.229], [-6.02, 3.476, 1.229], [-8.027, 6.951, 1.229], [0.0, 4.634, 2.048], [-2.007, 1.158, 2.048], [-8.027, 4.634, 2.048], [-10.033, 1.158, 2.048], [-4.013, 4.634, 2.048], [-6.02, 1.158, 2.048], [0.0, 4.634, 4.506], [-2.007, 1.158, 4.506], [-8.027, 4.634, 4.506], [-10.033, 1.158, 4.506], [-4.013, 4.634, 4.506], [-6.02, 1.158, 4.506], [-10.033, 5.793, 5.325], [0.0, 2.317, 5.325], [-6.02, 5.793, 5.325], [-8.027, 2.317, 5.325], [-2.007, 5.793, 5.325], [-4.013, 2.317, 5.325], [-10.029, 5.766, 7.765], [-12.041, 2.303, 7.769], [-7.977, 2.33, 7.766], [-2.057, 5.793, 7.812], [-5.986, 5.767, 7.817], [-4.051, 2.276, 7.826], [-8.017, 0.006, 8.502], [-0.006, 6.928, 8.531], [-10.015, 3.424, 8.536], [-2.028, 3.438, 8.586], [-6.006, 3.465, 8.741], [-4.032, 6.934, 8.788], [-8.056, 0.072, 10.916], [-12.037, 0.1, 10.959], [-10.02, 3.381, 10.969], [-2.298, 3.668, 11.028], [-5.903, 3.573, 11.267], [-4.061, 6.879, 11.347], [-12.011, 4.64, 11.539], [-8.091, 4.673, 11.637], [-10.028, 1.113, 12.006], [-1.929, 1.159, 12.136], [-6.161, 1.177, 12.138], [-4.02, 4.669, 12.431], [-1.4, 3.435, 13.326], [-5.701, 5.721, 13.806], [-11.611, 5.619, 13.807], [-8.608, 5.616, 13.82], [-2.486, 5.677, 13.902], [-10.098, 0.658, 14.456], [-1.173, 0.679, 14.5], [-7.022, 0.734, 14.508], [-11.562, 2.732, 14.81], [-8.636, 2.726, 14.96], [-5.676, 2.74, 14.986], [-2.791, 2.574, 15.084], [-4.152, 4.66, 15.658], [-10.129, 4.726, 15.733], [-7.127, 4.792, 15.79], [-1.107, 4.882, 15.84], [-5.554, 6.931, 16.328], [-11.632, 6.947, 16.381], [-8.613, 6.919, 16.375], [-2.67, 6.947, 16.376], [-4.132, 2.002, 17.117], [-10.165, 2.037, 17.104], [-1.11, 2.097, 17.116], [-7.146, 2.067, 17.116], [-8.644, 4.137, 17.708], [-11.637, 4.135, 17.714], [-2.643, 4.132, 17.7], [-5.605, 4.134, 17.704], [-10.144, 6.26, 18.386], [-1.104, 6.269, 18.421], [-4.118, 6.212, 18.336], [-7.134, 6.259, 18.378], [-8.658, 1.389, 19.039], [-11.664, 1.404, 19.064], [-2.6, 1.404, 19.053], [-5.629, 1.376, 19.044], [-10.153, 3.501, 19.709], [-1.107, 3.504, 19.738], [-4.11, 3.494, 19.72], [-7.133, 3.477, 19.662], [-8.648, 5.593, 20.336], [-11.653, 5.601, 20.377], [-2.613, 5.598, 20.365], [-5.614, 5.59, 20.326], [-10.18, 0.753, 21.055], [-1.119, 0.75, 21.072], [-4.095, 0.731, 21.022], [-7.137, 0.732, 20.988], [-8.66, 2.845, 21.667], [-11.653, 2.858, 21.749], [-2.61, 2.86, 21.731], [-5.614, 2.845, 21.661]]}}], "notes_on_the_results": {"notes": ["at hole barriers under 0.02 eV the Fermi level is inside r²SCAN's own valence band, whose holes may hold the barrier up", "the search could add or remove atoms at the chemical potentials given, as if from a reservoir, and the interface energy includes what that gained; had the two crystals been their only source, with pure elements left over, the same cells would give 1.08 J/m², or less if those elements reacted in turn"]}, "run_times": ["structure search with the learned potential PET-MAD, 7 runs (83 to 201 atoms): 472 to 1,301 s each on 16 vCPUs (AMD EPYC).", "r²SCAN relaxation in our DFT code, 3 runs (159 to 178 atoms): 186 to 227 s each on 16 vCPUs (AMD EPYC).", "r²SCAN single point in our DFT code (178 atoms): 857 s on 60 vCPUs (Intel Xeon).", "r²SCAN single point in our DFT code (159 atoms): 216 s on 16 vCPUs (AMD EPYC).", "r²SCAN relaxation in our DFT code (201 atoms): 229 s on 60 vCPUs (Intel Xeon).", "r²SCAN single point in our DFT code, 2 runs (172 to 201 atoms): 143 to 144 s each on 60 vCPUs (Intel Xeon)."]}